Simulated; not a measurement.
{"material": "amorphous Sr₀.₉Nb₀.₁O₁.₁₅ on GaP", "family": "amorphous insulators on silicon, germanium and other cubic channels", "design": {"channel": "GaP", "host": "Sr", "guest": "Nb", "share": 0.1, "nitrogen": 0}, "what": "one cell of amorphous Sr₀.₉Nb₀.₁O₁.₁₅", "formula": "Nb4Sr40O50", "method": "Quenched from the melt with the learned potential PET-MAD, which also gave the vibrations, and relaxed with its cell in r²SCAN (our DFT code). The gap with vibrations is from one snapshot, so its difference from the gap at rest is noisy. A gap is at Γ. It passes over one filled level for every 20 anions, and up to as many empty ones that are spread over fewer than ten atoms. Our DFT code is version 0.2.0, and VASP is version 6.6.1, in our patched build r10. PET-MAD gives forces in two ways, as the gradient of its energy and by a quicker direct prediction, which needn't agree with it. This cell was quenched with the gradient, and the glasses in the method's own check against measurements with the direct forces. The optical permittivity is from r²SCAN in VASP.", "check_against_measurements": {"summary": "This method failed its check, against internal photoemission from one group on 12 channels and photoemission from seven groups on silicon. Between channels, a change in the insulator's conduction edge over the channel's valence edge was 0.68 eV off (root mean square), where 0.5 was allowed and predicting no change gives 0.70. A change of insulator was 0.69 eV off for electrons, against 0.64, and 0.87 for holes, against 0.92. Without silica, both were about twice as far off as predicting no change. Against internal photoemission, the conduction edges of insulators other than silica lay 0.5 eV too low on silicon, on average, and 0.5 eV too high on germanium. Barriers for holes were 0.7 eV too high on average, and Al₂O₃'s and HfO₂'s on silicon 0.9 to 2.3 eV too high. Nine of the alloy channels weren't compared, SiGe among them. The channel's gap, which the barrier for electrons subtracts, is unchecked, as are the density, the permittivity and the bonds.", "properties": {}}, "caveats": ["By our own rule, a cell is partly crystallised if its cations' strongest Bragg peak is over half a perfect crystal's. Glassy ones have 0.15 to 0.4 of it, and some lie between.", "The hybrid's gaps of these glasses can miss those of real films by about 2 eV either way. Silica's is 9.9 eV against a measured 8.9 (Afanas'ev and Stesmans, 2000)."], "quench_ps": 13.8, "partly_crystallised": false, "density_g_cm3": 4.476, "optical_permittivity_zz": 3.348, "gap_ev": {"r2scan": 2.772, "hse06": 3.757, "dielectric_dependent_pbe0": 4.899, "dielectric_dependent_pbe0_with_vibrations": 4.501}, "cations": {"Nb": {"anions_around": 5.0, "median_bond_angstrom": 1.96}, "Sr": {"anions_around": 5.45, "median_bond_angstrom": 2.517}}, "largest_force_left_ev_angstrom": 0.02, "structure_from_learned_potential": {"lattice_angstrom": [[12.188, 0.0, 0.0], [0.0, 12.188, 0.0], [0.0, 0.0, 12.188]], "sites_fractional": [["O", 0.2379, 0.969, 0.6598], ["Sr", 0.8913, 0.8684, 0.9724], ["Sr", 0.124, 0.3781, 0.1471], ["O", 0.2723, 0.3336, 0.0246], ["Sr", 0.6684, 0.1873, 0.2063], ["Sr", 0.1953, 0.684, 0.9158], ["O", 0.1969, 0.7091, 0.1281], ["O", 0.2749, 0.2093, 0.474], ["O", 0.6125, 0.529, 0.3186], ["Sr", 0.1691, 0.9121, 0.1075], ["Sr", 0.9007, 0.173, 0.8944], ["O", 0.883, 0.437, 0.3502], ["Sr", 0.9029, 0.075, 0.6396], ["O", 0.3374, 0.5121, 0.5072], ["Sr", 0.4012, 0.7119, 0.1275], ["Sr", 0.9567, 0.137, 0.1388], ["Sr", 0.1731, 0.538, 0.6288], ["O", 0.5032, 0.2501, 0.9028], ["Sr", 0.6842, 0.2724, 0.7362], ["O", 0.3999, 0.319, 0.2776], ["Sr", 0.468, 0.6389, 0.4095], ["Nb", 0.5228, 0.418, 0.2499], ["O", 0.052, 0.4254, 0.4992], ["O", 0.9906, 0.3121, 0.0297], ["O", 0.7942, 0.2462, 0.5626], ["Sr", 0.6479, 0.6747, 0.9389], ["O", 0.7902, 0.6995, 0.7594], ["O", 0.0302, 0.1989, 0.7451], ["Sr", 0.6898, 0.8912, 0.7384], ["O", 0.0871, 0.2335, 0.266], ["Sr", 0.891, 0.7275, 0.5748], ["O", 0.8119, 0.9114, 0.5555], ["O", 0.2653, 0.8679, 0.9363], ["O", 0.8859, 0.6595, 0.3801], ["O", 0.5225, 0.0531, 0.4516], ["O", 0.7567, 0.0859, 0.7811], ["O", 0.3455, 0.7964, 0.4106], ["O", 0.5676, 0.781, 0.2281], ["Sr", 0.6117, 0.0657, 0.9319], ["Sr", 0.7174, 0.4348, 0.4599], ["Sr", 0.2387, 0.382, 0.3926], ["Nb", 0.6818, 0.5975, 0.6877], ["O", 0.544, 0.0606, 0.1362], ["O", 0.07, 0.6571, 0.5034], ["O", 0.7748, 0.1693, 0.0482], ["Sr", 0.9396, 0.243, 0.3994], ["O", 0.5824, 0.3735, 0.1167], ["Sr", 0.7105, 0.0739, 0.4726], ["Sr", 0.2254, 0.8036, 0.5707], ["O", 0.6298, 0.4976, 0.7876], ["O", 0.4472, 0.6448, 0.9541], ["O", 0.8162, 0.09, 0.3037], ["Sr", 0.4285, 0.4482, 0.993], ["O", 0.0691, 0.4856, 0.7838], ["O", 0.5953, 0.5674, 0.5604], ["Sr", 0.4474, 0.9422, 0.3031], ["Sr", 0.4216, 0.0353, 0.6248], ["O", 0.2835, 0.1746, 0.7935], ["O", 0.6072, 0.3152, 0.3487], ["O", 0.0238, 0.0194, 0.9865], ["Nb", 0.988, 0.5375, 0.4021], ["O", 0.8267, 0.3588, 0.8374], ["O", 0.6887, 0.8701, 0.9516], ["O", 0.0861, 0.5388, 0.2854], ["Sr", 0.9098, 0.5671, 0.8659], ["Sr", 0.1634, 0.1464, 0.6123], ["Sr", 0.4155, 0.8109, 0.8251], ["O", 0.0212, 0.0871, 0.4857], ["Sr", 0.7909, 0.3785, 0.0294], ["O", 0.7997, 0.5815, 0.0506], ["O", 0.5148, 0.974, 0.7745], ["Sr", 0.1365, 0.3258, 0.8769], ["Sr", 0.7355, 0.6573, 0.2336], ["O", 0.0935, 0.8928, 0.2962], ["Sr", 0.177, 0.0754, 0.3502], ["O", 0.4855, 0.2406, 0.663], ["Sr", 0.6813, 0.916, 0.1456], ["O", 0.8579, 0.8245, 0.1693], ["O", 0.5763, 0.7129, 0.7277], ["O", 0.4191, 0.5322, 0.2124], ["O", 0.3501, 0.4085, 0.7944], ["Sr", 0.3778, 0.1805, 0.1208], ["Sr", 0.1835, 0.7243, 0.3241], ["Sr", 0.9153, 0.9149, 0.352], ["Sr", 0.1762, 0.0085, 0.8463], ["O", 0.2824, 0.688, 0.7177], ["Nb", 0.4035, 0.2663, 0.7901], ["Sr", 0.9366, 0.3729, 0.6719], ["O", 0.2972, 0.0265, 0.2021], ["O", 0.8137, 0.5368, 0.6129], ["Sr", 0.4613, 0.2395, 0.4556], ["Sr", 0.9874, 0.673, 0.1371], ["O", 0.0073, 0.7153, 0.9489], ["Sr", 0.4299, 0.558, 0.6861]]}, "structure_after_r2scan": {"lattice_angstrom": [[12.389, 0.325, -0.695], [0.325, 11.207, -0.414], [-0.695, -0.414, 12.557]], "sites_fractional": [["O", 0.2234, 0.9462, 0.6636], ["Sr", 0.8703, 0.8668, 0.9227], ["Sr", 0.1061, 0.3638, 0.1431], ["O", 0.258, 0.3171, 0.0545], ["Sr", 0.6632, 0.2349, 0.1815], ["Sr", 0.1961, 0.6577, 0.9039], ["O", 0.2729, 0.6512, 0.0886], ["O", 0.2969, 0.1394, 0.48], ["O", 0.5767, 0.5506, 0.382], ["Sr", 0.1289, 0.8836, 0.0782], ["Sr", 0.9139, 0.1932, 0.8763], ["O", 0.8671, 0.4483, 0.3585], ["Sr", 0.9064, 0.0729, 0.6134], ["O", 0.3462, 0.4287, 0.5519], ["Sr", 0.3973, 0.7994, 0.0673], ["Sr", 0.9288, 0.1028, 0.1255], ["Sr", 0.187, 0.5201, 0.6259], ["O", 0.4843, 0.2058, 0.9647], ["Sr", 0.6925, 0.2837, 0.6923], ["O", 0.392, 0.2882, 0.3002], ["Sr", 0.4435, 0.627, 0.5147], ["Nb", 0.4872, 0.4216, 0.3099], ["O", 0.0607, 0.4082, 0.4813], ["O", 0.9831, 0.3815, 0.991], ["O", 0.8142, 0.2489, 0.5414], ["Sr", 0.6319, 0.695, 0.9889], ["O", 0.7946, 0.7757, 0.7269], ["O", 0.0343, 0.1956, 0.7357], ["Sr", 0.6671, 0.9353, 0.6448], ["O", 0.0791, 0.198, 0.2492], ["Sr", 0.8821, 0.7454, 0.5613], ["O", 0.7999, 0.9301, 0.5025], ["O", 0.258, 0.8576, 0.9244], ["O", 0.8928, 0.6836, 0.3549], ["O", 0.5483, 0.0362, 0.5015], ["O", 0.7674, 0.0878, 0.757], ["O", 0.3494, 0.8162, 0.4346], ["O", 0.5799, 0.7777, 0.1851], ["Sr", 0.6433, 0.08, 0.9002], ["Sr", 0.7213, 0.4399, 0.4795], ["Sr", 0.2387, 0.3618, 0.3898], ["Nb", 0.6985, 0.6355, 0.7043], ["O", 0.5655, 0.0726, 0.2208], ["O", 0.0522, 0.6476, 0.5162], ["O", 0.7687, 0.203, 0.0275], ["Sr", 0.9506, 0.236, 0.385], ["O", 0.5365, 0.421, 0.1739], ["Sr", 0.6915, 0.1057, 0.4119], ["Sr", 0.188, 0.8025, 0.5283], ["O", 0.7182, 0.5944, 0.8452], ["O", 0.4458, 0.6508, 0.9122], ["O", 0.8168, 0.111, 0.2753], ["Sr", 0.3869, 0.4649, 0.0322], ["O", 0.0886, 0.5016, 0.7788], ["O", 0.6127, 0.5006, 0.6378], ["Sr", 0.4775, 0.9225, 0.3179], ["Sr", 0.3951, 0.9784, 0.5784], ["O", 0.2727, 0.1661, 0.7952], ["O", 0.5922, 0.3102, 0.3866], ["O", 0.0121, 0.0185, 0.9577], ["Nb", 0.9902, 0.5438, 0.3942], ["O", 0.8307, 0.3712, 0.7983], ["O", 0.6781, 0.8923, 0.9652], ["O", 0.0844, 0.5339, 0.287], ["Sr", 0.9338, 0.5517, 0.8726], ["Sr", 0.1696, 0.1445, 0.6075], ["Sr", 0.3911, 0.8199, 0.7889], ["O", 0.0361, 0.0526, 0.4711], ["Sr", 0.7853, 0.4095, 0.9885], ["O", 0.783, 0.5927, 0.0958], ["O", 0.4726, 0.0475, 0.7719], ["Sr", 0.1626, 0.3274, 0.8751], ["Sr", 0.7013, 0.6196, 0.2597], ["O", 0.1022, 0.8393, 0.274], ["Sr", 0.1932, 0.0315, 0.3301], ["O", 0.504, 0.2782, 0.7271], ["Sr", 0.7008, 0.932, 0.1534], ["O", 0.8931, 0.8909, 0.133], ["O", 0.5751, 0.7433, 0.6667], ["O", 0.3611, 0.5213, 0.3369], ["O", 0.3495, 0.382, 0.8466], ["Sr", 0.3812, 0.156, 0.1351], ["Sr", 0.2495, 0.6905, 0.2736], ["Sr", 0.9321, 0.9148, 0.3422], ["Sr", 0.1586, 0.0101, 0.8333], ["O", 0.3115, 0.6762, 0.6588], ["Nb", 0.4165, 0.2131, 0.8238], ["Sr", 0.9474, 0.3832, 0.6565], ["O", 0.3148, 0.9597, 0.1878], ["O", 0.8147, 0.5676, 0.6185], ["Sr", 0.4572, 0.2462, 0.5137], ["Sr", 0.9566, 0.6873, 0.1515], ["O", 0.0201, 0.7177, 0.9731], ["Sr", 0.4467, 0.5006, 0.7427]]}, "run_times": ["r²SCAN and HSE06 on the channel's crystal in our DFT code (8 atoms): 15 s on 16 vCPUs (AMD EPYC).", "melt and quench of the insulator on the channel with PET-MAD, 10 runs (219 atoms): 458 to 4,685 s each on 16 vCPUs (AMD EPYC, Intel Xeon).", "r²SCAN relaxation of the stack in our DFT code, 10 runs (219 atoms): 253 to 476 s each on 16 vCPUs (AMD EPYC, Intel Xeon).", "melt, quench and vibrations of the glass with PET-MAD, on its energy's gradient, 6 runs (94 atoms): 1,931 to 3,470 s each on 4 vCPUs (AMD EPYC, Intel Xeon).", "r²SCAN relaxation of the glass in our DFT code, 6 runs (94 atoms): 88 to 594 s each on 16 vCPUs (AMD EPYC).", "levels of the glass in our DFT code, once with HSE06 and twice with dielectric-dependent PBE0, 6 runs (94 atoms): 203 to 778 s each on 16 vCPUs (AMD EPYC, Intel Xeon)."]}